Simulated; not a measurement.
{"formula": "Ti4Sb2N", "space_group": "I4/mmm", "property": "relaxed structure and formation energy", "method": {"name": "r²SCAN", "program": "dft", "known_error": "On compounds other than oxides and halides in our tests, it missed measured formation enthalpies by 0.06 eV per atom and volumes by 1.6% on average. Its competing phases and elements may have used any of our builds. Put on one zero, their energies agreed within 0.13 meV per atom in nine of ten, but about one magnetic run in fifty ended in another state."}, "notes": ["A learned potential took the relaxation's first steps, and DFT finished it. No distortion of lower symmetry was looked for, except any that an order of spins or orbitals brings, so the crystal may be unstable against one.", "The values with spin–orbit coupling rest on a further run, with no atom moved and the spins started along c. All the others leave it out.", "The hull is built from a list of measured and predicted phases of these elements, in the same method. Most of those were relaxed by a learned potential and then loosely by DFT, which in a few left the potential's cell as it was.", "In our tests the cohesive energies of 22 transition metals missed by 0.4 eV per atom on average, and a compound carries its elements' errors in proportion.", "The states at the Fermi level are averaged over about 0.1 eV.", "A label such as Ti1 counts that element's sites, in the structure's order.", "The formation energy is relative to ω-Ti (lower in r²SCAN than its usual form), rhombohedral Sb and N₂ molecules.", "Our list of phases has no other structure of this formula, so none was compared.", "r²SCAN can give a metal moments that are too large, or that the real one lacks, and can choose the wrong order."], "caution": "Some of these results are doubtful; see the notes after them.", "structure": {"cell": {"a": 4.15, "c": 14.021}, "sites": [["Ti", "4c", 0, 0.5, 0], ["Ti", "4e", 0, 0, 0.1493], ["Sb", "4e", 0, 0, 0.3532], ["N", "2a", 0, 0, 0]], "relaxed_in": "r²SCAN", "before_relaxation": {"source": "a calculated one from the Alexandria database", "space_group": "I4/mmm", "cell": {"a": 4.145, "c": 14.08}, "sites": [["Ti", "4c", 0, 0.5, 0], ["Ti", "4e", 0, 0, 0.147], ["Sb", "4e", 0, 0, 0.3503], ["N", "2a", 0, 0, 0]]}}, "values": {"formation_energy_eV_per_atom": -0.912, "energy_above_hull_meV_per_atom": 59, "cohesive_energy_eV_per_atom": 5.0, "band_gap_eV": 0.0, "states_at_fermi_level_per_eV_per_atom": 0.66, "unenhanced_sommerfeld_coefficient_mJ_per_K2_per_mol_of_atoms": 1.55, "density_g_per_cm3": 6.17, "volume_Å3_per_atom": 17.25, "magnetic_order": "ferrimagnetic", "kind_of_order_is_decided_in_this_method": false, "net_moment_μB_per_formula_unit": 0.35, "formation_energy_with_spin_orbit_eV_per_atom": -0.911, "band_gap_with_spin_orbit_eV": 0.0, "states_at_fermi_level_with_spin_orbit_per_eV_per_atom": 0.66, "dimensions_of_bonding": 3, "is_polar": false, "nearest_neighbours_Å": {"Ti–N": 2.08, "Ti–Sb": 2.86}, "neighbours": {"Ti1": "2 N at 2.08 Å (180° apart), 4 Sb at 2.92 Å and 8 Ti (4 at 2.93 and 4 at 2.95 Å)", "Ti2": "1 N at 2.09 Å, 5 Sb (1 at 2.86 and 4 at 2.93 Å) and 4 Ti at 2.95 Å", "Sb": "9 Ti (1 at 2.86, 4 at 2.92 and 4 at 2.93 Å)", "N": "6 Ti (4 at 2.08 and 2 at 2.09 Å) [NTi₆ octahedron]"}, "lowest_mixture_of_other_formulas": [{"formula": "Ti10Sb7", "space_group": "P-31m", "share_of_atoms": 0.648, "formation_energy_eV_per_atom": -0.566, "structure_is_by_analogy": true}, {"formula": "Ti6N5", "space_group": "C2/m", "share_of_atoms": 0.314, "formation_energy_eV_per_atom": -1.854, "structure_is_from": "Alexandria"}, {"formula": "TiSb", "space_group": "P6_3/mmc", "share_of_atoms": 0.038, "formation_energy_eV_per_atom": -0.567, "structure_is_from": "the Materials Project"}], "energy_above_that_mixture_meV_per_atom": 59}, "notes_on_the_results": {"notes": ["The magnetic order is undecided, since the runs disagree on how the lowest states rank."]}, "run_times": {"relaxation_and_ground_state": ["The learned potential PET-MAD, first guess at the structure, which DFT may not use (7 atoms): 10 s on 4 vCPUs (Intel Xeon).", "r²SCAN single point, 10 runs: from 6 s (7 atoms, 288 k-points, light settings) to 22 s (7 atoms, 800 k-points, spin-polarised) on 4 vCPUs (AMD EPYC), summing to 2.4 min.", "r²SCAN single point, 6 runs (14 atoms, spin-polarised): from 10 s (144 k-points, light settings) to 27 s (400 k-points) on 16 vCPUs (AMD EPYC), summing to 88 s.", "r²SCAN relaxation, 2 runs (spin-polarised, 6 steps): 11 s (7 atoms, 400 k-points) and 27 s (14 atoms, 160 k-points) on 16 vCPUs (AMD EPYC).", "r²SCAN single point (7 atoms, 288 k-points, spin-polarised, light settings): 1.8 min on 4 vCPUs (AMD EPYC).", "r²SCAN single point with band energies (14 atoms, 400 k-points, bands at 190 k-points, spin-polarised): 46 s on 16 vCPUs (AMD EPYC).", "r²SCAN single point with density of states (14 atoms, 72 k-points, 576-point k-mesh for the density of states, spin-polarised): 19 s on 16 vCPUs (AMD EPYC).", "r²SCAN+SOC single point with density of states (14 atoms, 72 k-points, 576-point k-mesh for the density of states): 75 s on 16 vCPUs (AMD EPYC).", "Together these used 88 vCPU-minutes."]}}